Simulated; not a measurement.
{"formula": "C12H10Eu2O16", "space_group": "P-1", "property": "band gap and magnetic moments under pressure", "method": {"name": "r²SCAN+rVV10, from cells of slightly less and more volume with the shape and atoms relaxed, at 0 K", "program": "dft", "known_error": "In our tests of r²SCAN on nine mostly stiff crystals without moments, the gap's dE/d ln V was on average 1.0 eV from the measured one and its dE/dP 7 meV per GPa, though a soft crystal's error per GPa can be many times that, and those tests say nothing of a magnet's slopes."}, "notes": ["The remaining notes are on the crystal's structure and ground state.", "r²SCAN puts Eu's filled 4f levels too high, which narrows the gap of a compound of divalent Eu or closes it, and its volume can be 5% too small. It also binds trivalent Eu too weakly, by about 0.6 eV for each Eu atom beyond its usual error, in our test against measurement.", "Beside the open 4f shell of trivalent Ce, Eu or Yb, the gap in r²SCAN+rVV10 usually opens at the 4f levels, and was 4 to 8 times too narrow in our tests on five oxides.", "r²SCAN+rVV10 can choose the wrong magnetic order, or give one to a crystal that really has none."], "caution": "The crystal's structure or ground state is in some doubt; see the notes after the results.", "structure": {"cell": {"a": 5.974, "b": 8.687, "c": 8.996, "alpha": 110.21, "beta": 111.67, "gamma": 90.86}, "sites": [["Eu", "2i", 0.2034, 0.1428, 0.3124], ["H", "2i", 0.0185, 0.163, 0.6027], ["H", "2i", 0.1602, 0.7692, 0.5316], ["H", "2i", 0.2936, 0.8627, 0.9712], ["H", "2i", 0.2504, 0.5075, 0.1679], ["H", "2i", 0.3084, 0.7673, 0.7895], ["C", "2i", 0.1897, 0.2041, 0.9337], ["C", "2i", 0.3572, 0.3547, 0.9693], ["C", "2i", 0.363, 0.5045, 0.0962], ["C", "2i", 0.3838, 0.5324, 0.5081], ["C", "2i", 0.4965, 0.3495, 0.8724], ["C", "2i", 0.4817, 0.8105, 0.2545], ["O", "2i", 0.0158, 0.8229, 0.5069], ["O", "2i", 0.0494, 0.1223, 0.778], ["O", "2i", 0.1903, 0.1675, 0.0566], ["O", "2i", 0.2029, 0.819, 0.8456], ["O", "2i", 0.187, 0.4362, 0.4211], ["O", "2i", 0.4199, 0.9261, 0.1995], ["O", "2i", 0.417, 0.6822, 0.6099], ["O", "2i", 0.4883, 0.1826, 0.5981]], "relaxed_in": "r²SCAN+rVV10", "starting_structure": "a measured one from the Crystallography Open Database"}, "values": {"gap_slope_with_pressure_meV_per_GPa": 52.4, "gap_slope_with_log_volume_eV": -1.88, "least_direct_gap_slope_with_log_volume_eV": -2.02, "log_moment_slope_with_log_volume": 0.08, "hydrostatic_bulk_modulus_GPa": 36.0}, "ground_state": {"method": "r²SCAN+rVV10", "program": "dft", "energy_above_hull_meV_per_atom": 90, "band_gap_eV": 0.29, "magnetic_order": "ferromagnetic", "kind_of_order_is_decided_in_this_method": false}, "notes_on_the_results": {"notes": ["With 1% less and more volume (steps of 0.01 in ln V), and the shape and atoms relaxed, in the same magnetic order, the pressure changes by +0.37 and −0.35 GPa, which is a bulk modulus of 36.0 GPa. Each 1% of volume changes a by 0.60%, b by 0.24% and c by 0.12%, and the angles too.", "The r²SCAN+rVV10 gap changes by +19 meV when squeezed and by −19 meV when stretched, so dE/d ln V is −1.88 eV and dE/dP is 52.4 meV per GPa.", "The least direct gap changes by +20 meV when squeezed and by −20 meV when stretched, so its dE/d ln V is −2.02 eV and its dE/dP is 56.1 meV per GPa.", "The integral of the spin density's size, which is 0.31 μB per atom, changes by −0.08% when squeezed and by +0.09% when stretched, so d ln m/d ln V is 0.08. The net moment doesn't change.", "The remaining notes are on the crystal's structure and ground state.", "Its Eu has a moment of about 6 μB, which marks it as trivalent, or nearly so. The real trivalent ion has no moment in its ground state, since its orbital moment, which is left out here, cancels its spin. r²SCAN+rVV10 also puts its one empty majority-spin 4f level at or just above the Fermi level, which closes any real gap or makes it far too narrow.", "The magnetic order is undecided, since the lowest states are too close to rank with confidence.", "The gap depends on the order: in r²SCAN+rVV10 and on the same k-points, another state, with opposed spins and no net moment, has a gap that is 0.06 eV wider."]}, "run_times": {"this_property": ["r²SCAN+rVV10 relaxation in a fixed cell, 11 runs (40 atoms, 120 k-points, spin-polarised): from 72 s (3 steps) to 4.2 min (8 steps) on 16 vCPUs (AMD EPYC), summing to 29 min.", "r²SCAN+rVV10 single point with band energies, 3 runs (40 atoms, 120 k-points, bands at 183 k-points, spin-polarised): 57 to 90 s each on 16 vCPUs (AMD EPYC), summing to 3.5 min.", "Together these used 8.6 vCPU-hours."]}}